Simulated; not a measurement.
{"formula": "ZnSnN2", "space_group": "Pna2_1", "property": "large polarons", "method": {"name": "r²SCAN, by Fröhlich's model and Feynman's solution of it, from the band masses, the Born charges and the vibrations at Γ", "program": "dft", "known_error": "In our tests on six simple semiconductors and halides, the electrons' coupling lay within 20% of the value that follows from measurements in five (listed by Devreese, arXiv:cond-mat/0004497) and was half of it in CuCl (whose measured phonon we took from memory), and holes, edges of d or f bands and compounds of Pb, Bi or Po weren't tested."}, "notes": ["Spin–orbit coupling is left out. Where an edge is made of the levels of Sn, other than s levels, it can change that carrier's mass severalfold, and the other values change with the mass.", "Masses are in electron masses, at the polar phonons' energy from each band edge, and α is the Fröhlich coupling. The model leaves out short-range forces, which can trap a carrier whatever its α."], "caution": "Some of these results are doubtful; see the notes after them.", "values": {"electron_frohlich_coupling": 0.198, "electron_polaron_binding_meV": 15, "electron_polaron_mass_m_e": 0.088, "hole_frohlich_coupling": 0.845, "hole_polaron_binding_meV": 63, "hole_polaron_mass_m_e": 1.7, "mean_longitudinal_polar_phonon_meV": 74}, "structure": {"cell": {"a": 5.847, "b": 6.733, "c": 5.474}, "sites": [["Zn", "4a", 0.0827, 0.125, 0], ["Sn", "4a", 0.088, 0.6249, 0.0004], ["N", "4a", 0.08, 0.1243, 0.3749], ["N", "4a", 0.0825, 0.6256, 0.3795]], "relaxed_in": "r²SCAN", "starting_structure": "a calculated one from the Materials Project"}, "ground_state": {"method": "r²SCAN", "program": "dft", "energy_above_hull_meV_per_atom": 0, "magnetic_order": "none"}, "notes_on_the_results": {"notes": ["ε∞ is 7.58 and ε₀ is 12.6, and 1/ε∞ − 1/ε₀, as a mean over directions, is 0.0523. The longitudinal polar modes that screen most lie between 61 and 85 meV.", "Electrons, at Γ: the conductivity mass is 0.085, and α uses ⟨√m⟩² = 0.077. Summed over the polar modes, α is 0.20, and with a mean phonon of 74 meV the length √(ħ/2mω) is 25.9 Å. The polaron is bound by 14.6 meV, and its mass is 0.088.", "Holes, at Γ: the conductivity mass is 1.4, and α uses ⟨√m⟩² = 1.4, over 2 bands. Summed over the polar modes, α is 0.85, and with a mean phonon of 74 meV the length √(ħ/2mω) is 6.1 Å. The polaron is bound by 63.0 meV, and its mass is 1.7.", "Each band within 0.12 eV of an edge is calculated out to 0.4 Å⁻¹ from it, and interpolated smoothly between the calculated directions. The conductivity mass is from the carriers' mean squared speed in those bands, by Boltzmann's weights. Their kT is set to two fifths of the phonons' energy, so that a parabolic band's current would be carried at that energy.", "For the coupling and the range of masses, a band is taken as a parabola in each direction, which understates α and the polaron's mass where it flattens further out. Where it doesn't reach the phonons' energy, the parabola is fitted where it comes nearest to that, and is rough. In the coupling, a split-off band counts by its Boltzmann factor at 300 K, or is left out if it's over 0.04 eV away and flat in some direction. A polaron's mass is the conductivity mass times the factor that Feynman's whole solution gives for the ellipsoid that best fits its band.", "With so narrow a calculated gap, ε∞ and a light band's mass can be far off, and the polarons' values with them.", "The remaining notes are on the crystal's structure and ground state.", "At its size, the gap in r²SCAN is typically 20 to 40% too narrow, by our tests, and can be under half the real one."]}, "run_times": {"this_property": ["r²SCAN DFPT Γ-point phonons, permittivity and Born charges with their ground state (16 atoms, 200 k-points, further k-points of its own for the field's response): 2.4 min on 16 vCPUs (AMD EPYC).", "r²SCAN single point with band energies (16 atoms, 120 k-points, bands at 56 k-points): 6 s on 16 vCPUs (AMD EPYC).", "Together these used 41 vCPU-minutes."]}}